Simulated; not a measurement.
{"formula": "Mn2Fe", "space_group": "I4/mmm", "property": "magnetic moments under pressure", "method": {"name": "r²SCAN, from cells of slightly less and more volume with the shape and atoms relaxed, at 0 K", "program": "dft", "known_error": "In our tests of r²SCAN on three strongly magnetic metals, the net moment's fall with pressure was within 12% of the measured one in two of them, but three times too small in YFe₂, and in 29 crystals whose d ln m/d ln V was 1 or more, another meta-GGA found no magnetic order in half, and typically differed by a factor of two in the rest."}, "notes": ["r²SCAN can give V, Cr or Mn moments that are too large, or that the real metal lacks, and may then make it far too soft. In one test, on ten metals in which a third or more of the atoms were of those elements and had at least 1 μB, three bulk moduli were 24 to 43% below the measured ones, and the rest within 18%.", "The remaining notes are on the crystal's structure and ground state.", "r²SCAN puts the magnetic metals Cr, Fe and Co too low in energy beside many of their compounds, so one that has been made can seem unstable, most of all where that element is among its competing phases.", "r²SCAN can give a metal moments that are too large, or that the real one lacks, and can choose the wrong order.", "r²SCAN's large moments on Mn made several metals' volumes over 5% too large in our tests."], "caution": "Some of these results are doubtful; see the notes after them.", "values": {"log_moment_slope_with_log_volume": 0.61, "hydrostatic_bulk_modulus_GPa": 95.7}, "structure": {"cell": {"a": 2.666, "c": 11.543}, "sites": [["Mn", "4e", 0, 0, 0.3366], ["Fe", "2a", 0, 0, 0]], "relaxed_in": "r²SCAN", "starting_structure": "a calculated one from the Alexandria database"}, "ground_state": {"method": "r²SCAN", "program": "dft", "energy_above_hull_meV_per_atom": 84, "magnetic_order": "antiferromagnetic"}, "notes_on_the_results": {"notes": ["With 2% less and more volume (steps of 0.02 in ln V), and the shape and atoms relaxed, in the same magnetic order, the pressure changes by +1.95 and −1.88 GPa, which is a bulk modulus of 95.7 GPa. Each 1% of volume changes a by 0.27% and c by 0.46%.", "The integral of the spin density's size, which is 3.56 μB per atom, changes by −1.27% when squeezed and by +1.18% when stretched, so d ln m/d ln V is 0.61.", "In this method a strain lowers the structure's energy, so it is mechanically unstable, and these results are for it with its symmetry kept.", "The remaining notes are on the crystal's structure and ground state.", "Another structure of this formula, one from Alexandria in space group I4/mmm too but with its atoms arranged differently, lies 33 meV per atom below the crystal."]}, "run_times": {"this_property": ["r²SCAN relaxation in a fixed cell, 7 runs (6 atoms, 1,014 k-points, spin-polarised): from 7 s (1 step) to 13 s (3 steps) on 16 vCPUs, summing to 69 s."]}}